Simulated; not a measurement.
{"formula": "ZnScAlO4", "space_group": "Imma", "property": "lattice thermal conductivity", "of": {"temperature_K": 300}, "method": {"name": "the phonons' Boltzmann equation with three-phonon, four-phonon and isotope scattering, and wave-like tunnelling between branches, on forces from r²SCAN", "program": "The DFT code, phono3py 4.13 and FourPhonon 1.3, with our own scripts for the force constants", "known_error": "In our test of r²SCAN near 300 K on 44 crystals that are bonded in three dimensions, it lay typically 13% above single crystals' measured values and 50% above polycrystals', and one in ten was off by a factor of 2."}, "notes": ["The conductivity is a mean over directions, for the perfect lattice as it is at 0 K, whether or not that survives to this temperature.", "The force constants were fitted to the forces in 100 randomly displaced supercells, with Born charges found by perturbation theory with r²SCAN.", "The strongest bonds set the cubic forces' share, which says little of a loosely held atom.", "The carriers' medians are weighted by the heat that each mode carries, and that of the free path needn't be the product of the other two. These medians follow whichever modes still carry the heat, so more scattering can raise them.", "Branches are counted from the lowest at each wavevector.", "The phonons' mesh has 630 wavevectors, and a listed mode's share of the heat is that of all its equivalent wavevectors together. The modes nearest Γ also stand for the longer waves that the mesh misses, so their shares, and those of the lowest frequencies, depend on the mesh.", "Tunnelling between branches is in the conductivity, and is left out of the shares of the heat and of the medians.", "The crystal is taken as perfectly ordered, and any mixing of its elements on one kind of site, as in a solid solution, would usually lower the conductivity, and greatly if their masses differ widely.", "An element's sites are numbered in the order in which the structure lists them.", "Wavevectors q are in the reciprocal axes of the conventional cell.", "The remaining notes are on the crystal's structure and ground state.", "The gap in r²SCAN is typically 20 to 30% too narrow, by our tests."], "structure": {"cell": {"a": 5.839, "b": 6.059, "c": 8.416}, "sites": [["Zn", "4e", 0, 0.25, 0.6237], ["Sc", "4a", 0, 0, 0], ["Al", "4c", 0.25, 0.25, 0.25], ["O", "8h", 0, 0.0345, 0.248], ["O", "8i", 0.2387, 0.25, 0.0226]], "relaxed_in": "r²SCAN", "starting_structure": "a calculated one from the Alexandria database"}, "values": {"conductivity_W_per_m_K": 15, "conductivity_by_axis_W_per_m_K": {"a": 15, "b": 15, "c": 15}, "isotopically_pure_conductivity_W_per_m_K": 15, "conductivity_in_100_nm_grains_W_per_m_K": 8.1, "conductivity_by_axis_within_one_100_nm_grain_W_per_m_K": {"a": 8.0, "b": 8.6, "c": 7.6}, "frequency_below_which_heat_is_carried_in_100_nm_grains_cm-1": {"50%": 109, "90%": 273}, "percent_of_heat_by_the_lowest_three_branches_in_100_nm_grains": 64, "lattice_thermal_diffusivity_mm2_per_s": 5.3, "isochoric_heat_capacity_MJ_per_m3_K": 2.85, "heat_carriers": {"median_free_path_nm": 86, "median_speed_km_per_s": 4.2, "median_lifetime_ps": 18, "percent_of_heat_capacity_that_carries_half_the_heat": 0.58}, "frequency_below_which_heat_is_carried_cm-1": {"50%": 79, "90%": 234}, "percent_of_heat_by_frequency_cm-1": {"0 to 50": 24, "50 to 100": 41, "100 to 150": 16, "150 to 200": 3, "200 to 250": 8, "250 to 300": 4, "over 300": 4}, "percent_of_heat_by_branch": {"1": 25, "2": 35, "3": 20, "4": 1, "5": 0, "6": 0, "7 to 42": 18}, "modes_that_carry_the_most_heat": [{"branch": 2, "at": "q = (1/9, 0, 0)", "equivalent_wavevectors": 2, "frequency_cm-1": 32, "speed_km_per_s": 5.0, "lifetime_ps": 160, "percent_of_heat": 3.5}, {"branch": 3, "at": "q = (1/9, 0, 1/5)", "equivalent_wavevectors": 4, "frequency_cm-1": 84, "speed_km_per_s": 7.8, "lifetime_ps": 27, "percent_of_heat": 3.1}, {"branch": 2, "at": "q = (0, 1/7, 0)", "equivalent_wavevectors": 2, "frequency_cm-1": 40, "speed_km_per_s": 5.0, "lifetime_ps": 100, "percent_of_heat": 3.1}, {"branch": 2, "at": "q = (0, 0, 1/5)", "equivalent_wavevectors": 2, "frequency_cm-1": 40, "speed_km_per_s": 4.9, "lifetime_ps": 100, "percent_of_heat": 3.0}, {"branch": 2, "at": "q = (1/9, 1/7, 1/5)", "equivalent_wavevectors": 8, "frequency_cm-1": 63, "speed_km_per_s": 4.7, "lifetime_ps": 36, "percent_of_heat": 2.7}, {"branch": 2, "at": "q = (1/9, 1/7, 0)", "equivalent_wavevectors": 4, "frequency_cm-1": 50, "speed_km_per_s": 4.7, "lifetime_ps": 63, "percent_of_heat": 2.6}, {"branch": 3, "at": "q = (0, 0, 1/5)", "equivalent_wavevectors": 2, "frequency_cm-1": 61, "speed_km_per_s": 7.5, "lifetime_ps": 38, "percent_of_heat": 2.6}, {"branch": 3, "at": "q = (1/9, 0, 0)", "equivalent_wavevectors": 2, "frequency_cm-1": 52, "speed_km_per_s": 8.0, "lifetime_ps": 45, "percent_of_heat": 2.5}], "heat_capacity_weighted_anharmonic_linewidth_percent_of_frequency": 1.7, "cubic_forces_at_classical_thermal_displacements_percent_of_harmonic": 14, "four_phonon_percent_of_heat_carrying_phonons_scattering": 4, "tunnelling_percent_of_conductivity": 3}, "ground_state": {"method": "r²SCAN", "program": "dft", "energy_above_hull_meV_per_atom": 72, "magnetic_order": "none"}, "notes_on_the_results": {"notes": ["The conductivity would be 4% higher without four-phonon scattering, and unchanged in the relaxation-time approximation.", "Our own correction for the longest sound waves, which phono3py's mesh samples poorly, gives 16% of the conductivity.", "The grains' walls are taken to scatter every phonon. The conductivity in grains includes 0.51 W/(m K) of tunnelling, which was calculated again with the walls' scattering added to the modes' widths. The values by axis within one grain include tunnelling.", "Tunnelling isn't calculated again for the mean values without four-phonon scattering and with one isotope of each element, but is held at 0.50 W/(m K).", "By the fitted force constants, the lowest optical mode at Γ is 140 cm⁻¹, with 69% of its kinetic energy on Sc, 16% on Al and 12% on O (12% on O1); and the lowest mode of the waves that double the cell, at q = (1/2, 0, 1/2), is 102 cm⁻¹, moving the atoms mostly along b, with 46% of its kinetic energy on Sc, 35% on Zn and 18% on O (13% on O2). A mode can be low because its atoms are heavy, so these shares needn't show which atom is held most loosely.", "A separate calculation of its harmonic spectrum, by frozen waves, found no imaginary mode at its own wavevectors."]}, "run_times": {"this_property": ["Drawing of randomly displaced supercells: 2 s on 4 vCPUs (Intel Xeon).", "r²SCAN single point, 64 runs: from 13 s (42 atoms, 2×2×2 k-mesh) to 24 s (56 atoms, 2×2×2 k-mesh) on 4 vCPUs (AMD EPYC), summing to 19 min.", "r²SCAN single point, 40 runs: from 7 s to 19 s (both of those: 70 atoms, 6 k-points) on 16 vCPUs (AMD EPYC), summing to 7.0 min.", "r²SCAN DFPT permittivity and Born charges with their ground state (14 atoms, 4×4×4 k-mesh, further k-points of its own for the field's response): 19 s on 16 vCPUs (AMD EPYC).", "phono3py and FourPhonon, phonon Boltzmann transport with three-phonon scattering and randomly sampled four-phonon processes, after a fit of force constants to given forces (14 atoms, 630 three-phonon q-points): 3.9 min on 16 vCPUs (AMD EPYC).", "Together these used 4.2 vCPU-hours."]}}